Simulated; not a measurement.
{"formula": "PbCrO4", "space_group": "P2_1/c", "property": "relaxed structure and formation energy", "method": {"name": "r²SCAN", "program": "dft", "known_error": "On oxides and halides in our tests, it missed measured formation enthalpies by 0.07 eV per atom and volumes by 1% on average. Its competing phases and elements may have used any of our builds. Put on one zero, their energies agreed within 0.13 meV per atom in nine of ten, but about one magnetic run in fifty ended in another state."}, "notes": ["A learned potential took the relaxation's first steps, and DFT finished it. No distortion of lower symmetry was looked for, except any that an order of spins or orbitals brings, so the crystal may be unstable against one.", "The values with spin–orbit coupling rest on a further run, with no atom moved. All the others leave it out. In our tests on four compounds of Pb, formation energies lay 0.12 eV per atom below measured enthalpies on average without the coupling, and 0.03 below with it.", "The hull is built from a list of measured and predicted phases of these elements, in the same method. Most of those were relaxed by a learned potential and then loosely by DFT, which in a few left the potential's cell as it was.", "In our tests the cohesive energies of 22 transition metals missed by 0.4 eV per atom on average, and a compound carries its elements' errors in proportion.", "Without spin–orbit coupling, which lowers free atoms of Tl, Pb, Bi and Po, the cohesive energy is too high.", "A label such as O1 counts that element's sites, in the structure's order.", "The formation energy is relative to fcc Pb, antiferromagnetic bcc Cr and O₂ molecules.", "The gap in r²SCAN is typically 20 to 30% too narrow, by our tests."], "structure": {"cell": {"a": 6.804, "b": 7.437, "c": 8.741, "beta": 127.17}, "sites": [["Pb", "4e", 0.1803, 0.1406, 0.2825], ["Cr", "4e", 0.3206, 0.6649, 0.2013], ["O", "4e", 0.1436, 0.6556, 0.6268], ["O", "4e", 0.1937, 0.509, 0.2486], ["O", "4e", 0.3472, 0.5995, 0.0333], ["O", "4e", 0.3983, 0.2114, 0.1125]], "relaxed_in": "r²SCAN", "before_relaxation": {"source": "a measured one from the Crystallography Open Database", "space_group": "P2_1/c", "cell": {"a": 6.799, "b": 7.438, "c": 8.727, "beta": 127.11}, "sites": [["Pb", "4e", 0.1756, 0.1455, 0.2787], ["Cr", "4e", 0.3192, 0.6636, 0.2011], ["O", "4e", 0.1355, 0.6575, 0.6245], ["O", "4e", 0.1964, 0.5042, 0.2538], ["O", "4e", 0.3437, 0.5999, 0.0295], ["O", "4e", 0.396, 0.2141, 0.1141]]}}, "values": {"formation_energy_eV_per_atom": -1.765, "energy_above_hull_meV_per_atom": 0, "cohesive_energy_eV_per_atom": 4.71, "band_gap_eV": 2.06, "gap_is_direct": false, "least_direct_gap_eV": 2.14, "density_g_per_cm3": 6.09, "volume_Å3_per_atom": 14.69, "magnetic_order": "none", "formation_energy_with_spin_orbit_eV_per_atom": -1.704, "band_gap_with_spin_orbit_eV": 1.99, "least_direct_gap_with_spin_orbit_eV": 2.06, "dimensions_of_bonding": 3, "is_polar": false, "nearest_neighbours_Å": {"Cr–O": 1.63, "Pb–O": 2.51}, "neighbours": {"Pb": "8 O at 2.51 to 2.85 Å [1 more O at 3.15 Å]", "Cr": "4 O at 1.63 to 1.66 Å [CrO₄ tetrahedron, angles 105 to 112°]", "O1": "1 Cr at 1.65 Å and 2 Pb at 2.52 and 2.85 Å", "O2": "1 Cr at 1.64 Å and 2 Pb at 2.58 and 2.76 Å", "O3": "1 Cr at 1.66 Å and 2 Pb at 2.51 and 2.60 Å", "O4": "1 Cr at 1.63 Å and 2 Pb at 2.56 and 2.71 Å"}, "shortest_distances_of_other_pairs_Å": {"Pb–Cr": 3.32}, "lowest_mixture_of_other_formulas": [{"formula": "Pb2CrO5", "space_group": "C2/m", "share_of_atoms": 0.667, "formation_energy_eV_per_atom": -1.671, "structure_is_from": "the Materials Project"}, {"formula": "Cr5O12", "space_group": "Pbcn", "share_of_atoms": 0.283, "formation_energy_eV_per_atom": -1.969, "structure_is_from": "the Materials Project"}, {"formula": "O2", "space_group": "C2/m", "share_of_atoms": 0.05, "formation_energy_eV_per_atom": -0.028, "structure_is_from": "the Materials Project"}], "energy_above_that_mixture_meV_per_atom": -92}, "measured": ["Measured at an unlisted temperature: a = 6.799 Å, b = 7.438 Å, c = 8.727 Å and β = 127.11° (Effenberger and Pertlik, Zeitschrift für Kristallographie, 1986; COD 9015975). The relaxed volume is 0.1% larger. In the measured cell, the relaxed fractional coordinates put every atom within 0.06 Å of its measured place.", "The measured enthalpy of formation is −1.601 eV per atom, at 298 K, by solution calorimetry, taken here to be of the form with space group P2_1/c (quoted by Sahu et al., The Journal of Chemical Thermodynamics, 2010).", "The measured band gap is 2.3 eV, at room temperature, by optical absorption, on a natural crystal, taken here to be of the form with space group P2_1/c (Bandiello et al., arXiv:1111.3765, 2011).", "The measured optical gap is 2.3 eV, at room temperature, by optical absorption, on a natural crystal, taken here to be of the form with space group P2_1/c (Bandiello et al., arXiv:1111.3765, 2011).", "The measured slope of the gap with pressure is −46 meV/GPa, by optical absorption, on a natural single crystal (Errandonea et al., arXiv:1402.2139, 2014).", "The measured pressure of the first change of structure is 3.5 GPa, by optical absorption, on a natural single crystal, to another phase of monazite type (Errandonea et al., arXiv:1402.2139, 2014).", "The measured refractive index is 2.37, for light polarised along b, for lithium light (quoted by Fleischer et al., U.S. Geological Survey Bulletin 1627, 1984). In this crystal's measurements, a, b and c should be those of about 6.80, 7.44 and 8.73 Å. They haven't been renamed to suit the calculated cell, which may name its axes otherwise, as may the papers.", "A measured enthalpy of formation is usually for about 298 K, and from the elements in their standard states. It includes zero-point motion and the heat that the compound and its elements take up from 0 K, which a calculated formation energy leaves out.", "A measured gap includes the effects of vibrations and of spin–orbit coupling, which usually narrow it, and an optical one is lower again by the exciton's binding. Where the gap is indirect, a value that isn't said to be direct or indirect may be the lowest direct gap.", "Measured: band gap 2.3 eV (monazite, monoclinic P21/n, optical absorption).", "Measured: band gap 2.3 eV.", "Measured: cohesive energy 2519.2 kJ/mol (standard enthalpy of atomisation at 298 K).", "Measured: cohesive energy 2519.2 kJ/mol (298 K).", "Measured: density 6.12 g/cm³ (crocoite).", "Measured: density 6.12 g/cm³ (crocoite, artificial).", "Measured: formation enthalpy -930.9 kJ/mol (298.15 K).", "Measured: formation enthalpy -225.2 kcal/mol (single crystal, 298 K).", "Measured: formation enthalpy -926.8 kJ/mol, or -1.601 eV/atom (298 K, solution calorimetry by Dellien et al.).", "Measured: volume 14.67 Å³/atom (diffraction).", "Measured: volume 14.62 Å³/atom (diffraction)."], "notes_on_the_results": {"notes": ["Through its 8 O, Pb shares edges with 2 Pb and 1 Cr, and corners with 4 Pb and 6 Cr. Through its 4 O, Cr shares an edge with 1 Pb, and corners with 6 Pb.", "Another structure of this formula, one from our own calculations in space group I4_1/amd, lies 9 meV per atom above the crystal.", "The relaxed crystal is itself among the listed phases, one from the Materials Project, and the Materials Project or the COD lists a sample in its space group.", "No moments survive from a start with parallel spins.", "The band gap is indirect, from a point near k = (0.45, 0, −0.29) to the zone-boundary point k = (0.5, 0, 0). At their nearest, the two edges' k-points lie 0.30 Å⁻¹ apart. The least direct gap lies at a point near k = (0.48, 0.01, −0.17). Here k is in the reciprocal axes of the conventional cell."]}, "run_times": {"relaxation_and_ground_state": ["The learned potential PET-OMat, first guess at the structure, which DFT may not use (24 atoms): 9 s on 4 vCPUs (AMD EPYC).", "r²SCAN single point (24 atoms, 36 k-points, spin-polarised): 20 s on 16 vCPUs (AMD EPYC).", "r²SCAN single point (24 atoms, 3×3×3 k-mesh): 15 s on 4 vCPUs (Intel Xeon).", "r²SCAN relaxation, 2 runs (24 atoms): 9 s (120 k-points, 2 steps) and 10 s (36 k-points, 8 steps) on 16 vCPUs (AMD EPYC).", "r²SCAN single point with band energies, 3 runs (24 atoms, 36 k-points): from 6 s (bands at 15 k-points) to 14 s (bands at 59 k-points) on 16 vCPUs (AMD EPYC), summing to 29 s.", "r²SCAN+SOC single point with band energies (24 atoms, 3×3×3 k-mesh, bands at 16 k-points): 14 s on 16 vCPUs (AMD EPYC).", "Together these used 23 vCPU-minutes."]}}